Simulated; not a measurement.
{"material": "amorphous Si₇₁Mg₂₉ oxynitride with 66% N", "nominal_atomic_percent": {"Mg": 12.69, "N": 37.12, "O": 19.13, "Si": 31.06}, "how_its_cells_were_made": "The learned potential PET-MAD-S 1.6 cooled 6 melts of about 100 atoms (starting temperature 3800 to 4000 K) at 84 to 87 K/ps, with its pressure corrected to DFT's, to 45% of their starting temperature, and then to 300 K in a few ps. VASP, in r²SCAN+rVV10 without spin, then relaxed each glass's atoms and volume at 0 K. Springs kept the hot anions from pairing. So fast a quench leaves more disorder than a real glass has, and the composition may really crystallise or unmix.", "cell": "Number 2 of 6. One cell's values scatter about the glass's.", "atoms_in_the_cell": {"Mg": 12, "N": 36, "O": 18, "Si": 30}, "structure": {"method": "A learned potential's quench, last relaxed in r²SCAN+rVV10 by our DFT code.", "cubic_cell_side_angstrom": 10.304, "positions_angstrom": {"Mg": [[0.07, 4.56, 4.26], [2.33, 5.61, 2.4], [8.29, 1.34, 3.59], [8.88, 6.91, 1.94], [8.83, 8.43, 7.97], [6.77, 0.76, 6.31], [0.14, 9.22, 5.26], [1.2, 6.93, 9.93], [1.21, 1.26, 1.42], [6.54, 2.58, 8.66], [2.59, 3.65, 9.71], [6.49, 9.06, 2.42]], "N": [[9.29, 2.83, 5.02], [3.99, 8.75, 4.61], [8.07, 2.71, 2.05], [2.61, 10.04, 1.96], [7.86, 5.19, 5.21], [3.16, 1.67, 0.07], [8.75, 4.84, 0.31], [1.6, 8.73, 3.74], [0.91, 0.71, 5.83], [2.73, 6.12, 4.37], [7.82, 8.45, 0.98], [8.82, 4.76, 7.44], [2.52, 2.47, 7.7], [8.89, 7.76, 6.08], [4.44, 9.08, 7.37], [4.31, 9.4, 10.14], [3.03, 7.4, 8.83], [7.25, 7.57, 3.73], [2.28, 10.3, 8.23], [5.49, 6.94, 0.01], [9.54, 0.47, 1.55], [3.59, 1.25, 4.08], [4.63, 6.6, 6.4], [0.23, 8.14, 1.19], [5.11, 1.14, 8.38], [7.94, 6.9, 8.94], [1.72, 3.33, 5.15], [2.8, 7.33, 1.28], [5.25, 0.39, 2.04], [5.33, 5.41, 3.78], [5.8, 4.33, 1.17], [1.9, 7.99, 6.39], [8.1, 1.74, 9.66], [4.12, 4.87, 9.11], [2.27, 5.27, 7.26], [3.25, 3.78, 2.63]], "O": [[6.69, 4.56, 9.08], [6.49, 8.93, 5.89], [5.64, 2.87, 3.39], [4.09, 4.05, 5.82], [0.06, 1.6, 8.28], [0.18, 5.86, 5.73], [0.27, 6.99, 8.19], [0.27, 5.08, 2.39], [7.76, 5.38, 2.58], [9.51, 9.65, 9.41], [6.68, 9.12, 8.95], [0.12, 2.77, 0.73], [7.09, 2.69, 6.72], [8.36, 0.13, 7.31], [6.47, 0.75, 4.37], [1.1, 1.96, 3.34], [1.27, 4.98, 0.05], [8.7, 9.78, 4.42]], "Si": [[3.69, 6.02, 7.92], [3.92, 7.73, 0.04], [1.73, 8.51, 1.95], [4.98, 8.3, 6.0], [6.96, 5.91, 3.92], [4.19, 5.54, 5.06], [8.2, 5.27, 8.96], [5.26, 1.31, 3.46], [8.87, 1.87, 0.85], [3.04, 9.94, 3.69], [0.01, 4.4, 0.88], [5.47, 5.2, 10.03], [8.88, 6.09, 6.27], [3.93, 0.35, 0.96], [1.14, 6.5, 6.93], [2.64, 3.75, 6.54], [0.49, 2.08, 4.98], [3.43, 1.32, 8.71], [6.98, 7.81, 9.94], [1.33, 1.13, 7.4], [2.57, 7.72, 4.77], [5.23, 9.79, 8.71], [9.0, 0.78, 8.64], [2.62, 2.67, 3.76], [8.2, 3.67, 6.12], [9.32, 9.31, 0.75], [7.53, 4.17, 1.48], [7.84, 8.52, 4.99], [4.92, 4.11, 2.67], [2.8, 8.77, 7.71]]}}, "density": {"method": "The volume that VASP's r²SCAN+rVV10 gave after the learned potential's quench.", "known_error": "It was 4% from the measured density (root mean square) in 45 oxide glasses and dense films.", "g_per_cm3": 2.92}, "thermal_conductivity": {"method": "Calculated by the harmonic theory of Allen and Feldman, in r²SCAN+rVV10 without spin, by our plane-wave PAW DFT code. That relaxed the cell's atoms again at its volume, to 0.003 eV/Å, and found its force constants by perturbation theory, at 500 eV and Γ. They were interpolated to 4×4×4 wavevectors, with the long-ranged forces of the Born charges. A mode's diffusivity sums its couplings to the others by the heat flux, and we gave that sum's delta function a Gaussian's standard deviation of 1.7 meV, which is four spacings of the lower half of the modes. The modes have Bose–Einstein statistics, and the structure is frozen at every temperature. Anharmonicity, the long free paths of sound waves, any electrons' heat and a film's interfaces are left out.", "known_error": "It usually reads low, and it failed its check on films. For about 55 bulk oxide glasses at room temperature, it gave a median 0.8 of the measured value, and 0.65 to 1.1 for eight in ten. About a quarter of those were measured as diffusivities, which we multiplied by our own heat capacities. For 19 oxide and nitride films the median was 0.8 too, but that range was 0.5 to 1.6, and it predicted the changes between one laboratory's films no better than assuming none. In–Zn and In–Ga–Zn oxides read 0.45 to 0.75, and no oxide of Hf or Zr could be checked. Other temperatures are nearly unchecked, and the cold values can be much lower still, as Si₃N₄'s was at 100 K.", "at_300_k_w_per_m_k": 1.24, "along_x_y_and_z_at_300_k_w_per_m_k": [1.19, 1.34, 1.2], "by_temperature_w_per_m_k": {"100 K": 0.492, "150 K": 0.773, "200 K": 0.98, "250 K": 1.13, "300 K": 1.24, "400 K": 1.39, "500 K": 1.48, "600 K": 1.54}}, "dielectric_response": {"method": "Perturbation theory in r²SCAN+rVV10 by our DFT code, on a shifted 2×2×2 mesh, with the ions' part from the harmonic modes at Γ. One soft mode can dominate that part in a cell.", "known_error": "These weren't themselves checked against measurements. In 356 oxide cells both constants were a median 2% above those of a method in VASP, whose static constant erred by about 25% against measured oxides. That one was 1.6 to 1.8 times too high for five of nine films with much La or Zr, and only 0.4 to 0.6 of the four highest measured constants, those of Nb₂O₅, SrTa₂O₆, LaLuO₃ and a bismuth borate.", "electronic_dielectric_constant": 3.51, "static_dielectric_constant": 11.4, "mean_born_charges_e": {"Mg": 2.15, "N": -2.31, "O": -1.96, "Si": 3.09}}, "run_times": ["r²SCAN+rVV10 relaxation, perturbation theory with a field and Allen–Feldman sums in our DFT code (96 atoms): 336 s on 16 vCPUs (AMD EPYC)."]}